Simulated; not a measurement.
{"formula": "K2MoO2S2", "space_group": "C2/c", "property": "lattice thermal conductivity", "of": {"temperature_K": 300}, "method": {"name": "the phonons' Boltzmann equation with three-phonon, four-phonon and isotope scattering, and wave-like tunnelling between branches, on forces from r²SCAN+rVV10", "program": "The DFT code, phono3py 4.13 and FourPhonon 1.3, with our own scripts for the force constants", "known_error": "In our test of r²SCAN near 300 K on 7 crystals with such strongly damped phonons, it was typically a factor of 1.4 from the measured value, and mostly too low."}, "notes": ["The crystal is taken as perfectly ordered, and any mixing of its elements on one kind of site, as in a solid solution, would usually lower the conductivity, and greatly if their masses differ widely.", "The conductivity is a mean over directions, for the perfect lattice as it is at 0 K, whether or not that survives to this temperature.", "The force constants were fitted to the forces in 100 randomly displaced supercells, with Born charges found by perturbation theory with r²SCAN.", "The strongest bonds set the cubic forces' share, which says little of a loosely held atom.", "The carriers' medians are weighted by the heat that each mode carries, and that of the free path needn't be the product of the other two. These medians follow whichever modes still carry the heat, so more scattering can raise them.", "Branches are counted from the lowest at each wavevector.", "The phonons' mesh has 630 wavevectors, and a listed mode's share of the heat is that of all its equivalent wavevectors together. The modes nearest Γ also stand for the longer waves that the mesh misses, so their shares, and those of the lowest frequencies, depend on the mesh. The four-phonon rates are sampled at random, so the lifetime and share of a mode that is scattered mostly that way can be far off.", "Tunnelling between branches is in the conductivity, and is left out of the shares of the heat and of the medians.", "Wavevectors q are in the reciprocal axes of the conventional cell.", "The remaining notes are on the crystal's structure and ground state.", "The gap in r²SCAN+rVV10 is typically 20 to 30% too narrow, by our tests."], "caution": "Some of these results are doubtful; see the notes after them.", "values": {"conductivity_W_per_m_K": 1.0, "conductivity_by_axis_W_per_m_K": {"a": 1.1, "b": 1.0, "c": 1.0}, "isotopically_pure_conductivity_W_per_m_K": 1.1, "conductivity_in_100_nm_grains_W_per_m_K": 0.92, "conductivity_by_axis_within_one_100_nm_grain_W_per_m_K": {"a": 0.95, "b": 0.89, "c": 0.92}, "frequency_below_which_heat_is_carried_in_100_nm_grains_cm-1": {"50%": 44, "90%": 119}, "percent_of_heat_by_the_lowest_three_branches_in_100_nm_grains": 64, "lattice_thermal_diffusivity_mm2_per_s": 0.66, "isochoric_heat_capacity_MJ_per_m3_K": 1.58, "heat_carriers": {"median_free_path_nm": 8.1, "median_speed_km_per_s": 1.9, "median_lifetime_ps": 4.0, "percent_of_heat_capacity_that_carries_half_the_heat": 1.8}, "frequency_below_which_heat_is_carried_cm-1": {"50%": 41, "90%": 110}, "percent_of_heat_by_frequency_cm-1": {"0 to 50": 63, "50 to 100": 25, "100 to 150": 5, "150 to 200": 1, "200 to 250": 0, "250 to 300": 0, "300 to 350": 0, "over 350": 5}, "percent_of_heat_by_branch": {"1": 19, "2": 25, "3": 25, "4": 10, "5": 4, "6": 2, "7 to 42": 16}, "modes_that_carry_the_most_heat": [{"branch": 3, "at": "q = (1/5, 0, 0)", "equivalent_wavevectors": 2, "frequency_cm-1": 24, "speed_km_per_s": 3.4, "lifetime_ps": 24, "percent_of_heat": 2.6}, {"branch": 3, "at": "q = (0, 1/9, 0)", "equivalent_wavevectors": 2, "frequency_cm-1": 22, "speed_km_per_s": 4.1, "lifetime_ps": 16, "percent_of_heat": 2.1}, {"branch": 3, "at": "q = (1/5, 1/9, 0)", "equivalent_wavevectors": 4, "frequency_cm-1": 32, "speed_km_per_s": 3.6, "lifetime_ps": 9.8, "percent_of_heat": 1.9}, {"branch": 3, "at": "q = (0, 1/9, 1/7)", "equivalent_wavevectors": 4, "frequency_cm-1": 31, "speed_km_per_s": 3.7, "lifetime_ps": 8.9, "percent_of_heat": 1.8}, {"branch": 2, "at": "q = (1/5, 1/9, 0)", "equivalent_wavevectors": 4, "frequency_cm-1": 18, "speed_km_per_s": 2.0, "lifetime_ps": 27, "percent_of_heat": 1.6}, {"branch": 2, "at": "q = (1/5, 0, −1/7)", "equivalent_wavevectors": 2, "frequency_cm-1": 13, "speed_km_per_s": 2.8, "lifetime_ps": 22, "percent_of_heat": 1.6}, {"branch": 3, "at": "q = (1/5, 1/9, −1/7)", "equivalent_wavevectors": 4, "frequency_cm-1": 27, "speed_km_per_s": 3.4, "lifetime_ps": 7.9, "percent_of_heat": 1.4}, {"branch": 2, "at": "q = (0, 1/9, 0)", "equivalent_wavevectors": 2, "frequency_cm-1": 11, "speed_km_per_s": 2.1, "lifetime_ps": 38, "percent_of_heat": 1.3}], "heat_capacity_weighted_anharmonic_linewidth_percent_of_frequency": 4.3, "cubic_forces_at_classical_thermal_displacements_percent_of_harmonic": 16, "four_phonon_percent_of_heat_carrying_phonons_scattering": 16, "tunnelling_percent_of_conductivity": 15}, "structure": {"cell": {"a": 10.937, "b": 7.058, "c": 9.467, "beta": 120.68}, "sites": [["K", "8f", 0.2066, 0.0541, 0.3345], ["Mo", "4e", 0, 0.5731, 0.25], ["O", "8f", 0.1537, 0.4344, 0.3295], ["S", "8f", 0.0168, 0.24, 0.9475]], "relaxed_in": "r²SCAN+rVV10", "starting_structure": "a calculated one from the Materials Project"}, "ground_state": {"method": "r²SCAN+rVV10", "program": "dft", "energy_above_hull_meV_per_atom": 0, "magnetic_order": "none"}, "notes_on_the_results": {"notes": ["The conductivity would be 21% higher without four-phonon scattering, and unchanged in the relaxation-time approximation.", "Our own correction for the longest sound waves, which phono3py's mesh samples poorly, gives 9% of the conductivity.", "The grains' walls are taken to scatter every phonon. The conductivity in grains includes 0.16 W/(m K) of tunnelling, which was calculated again with the walls' scattering added to the modes' widths. The values by axis within one grain include tunnelling.", "Tunnelling isn't calculated again for the mean values without four-phonon scattering and with one isotope of each element, but is held at 0.16 W/(m K).", "By the fitted force constants, the lowest optical mode at Γ is 42 cm⁻¹, moving the atoms mostly along a, with 35% of its kinetic energy on Mo, 32% on K and 25% on S; and the lowest mode of the waves that double the cell, at q = (0, 0, 1/2), is 26 cm⁻¹, moving the atoms mostly along a, with 35% of its kinetic energy on Mo, 30% on K, 24% on S and 11% on O. Under 40 cm⁻¹ the fit can be off by tens of cm⁻¹, and can hide a weak instability. A mode can be low because its atoms are heavy, so these shares needn't show which atom is held most loosely.", "At 300 K its phonons are strongly damped. Heat then also shifts their frequencies, which is left out, and can change the value by a third or more.", "A separate calculation of its harmonic spectrum, by frozen waves, found no imaginary mode at its own wavevectors."]}, "run_times": {"this_property": ["Drawing of randomly displaced supercells: 2 s on 4 vCPUs (AMD EPYC).", "r²SCAN+rVV10 single point, 68 runs: from 6 s (70 atoms, 2 k-points) to 15 s (70 atoms, 4 k-points) on 16 vCPUs (AMD EPYC), summing to 11 min.", "r²SCAN+rVV10 single point, 36 runs: from 13 s (42 atoms, 2 k-points) to 20 s (56 atoms, 2 k-points) on 4 vCPUs (AMD EPYC), summing to 11 min.", "r²SCAN DFPT permittivity and Born charges with their ground state (14 atoms, 48 k-points, further k-points of its own for the field's response): 15 s on 16 vCPUs (AMD EPYC).", "phono3py and FourPhonon, phonon Boltzmann transport with three-phonon scattering and randomly sampled four-phonon processes, after a fit of force constants to given forces (14 atoms, 630 three-phonon q-points): 5.9 min on 16 vCPUs (AMD EPYC).", "Together these used 5.3 vCPU-hours."]}}